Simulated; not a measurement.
{"formula": "InSb", "space_group": "F-43m", "property": "the band gap in LAK, TASK, mTASK or HLE17, semilocal stand-ins for a hybrid", "method": {"name": "a meta-GGA made for gaps, starting from the crystal as relaxed in r²SCAN+rVV10", "program": "VASP 6.6.1", "settings": {"functional": "mTASK"}, "run_in": "mTASK", "in_general": "Each meta-GGA is self-consistent on the ground state's structure and magnetic order, without spin–orbit coupling. In our tests against measured gaps, mean errors for s–p semiconductors and wide-gap insulators were: TASK +0.1 and −0.5 eV, mTASK +0.4 and +0.5, LAK −0.2 and −2.4, HLE17 −0.3 and −1.7, and r²SCAN −0.6 and −2.5. All were low for oxides with empty d shells, and TASK averaged −0.7 in oxides and fluorides. VASP gives the levels, and our own scripts find the band edges. Any check in GPAW calls Libxc through a wrapper of our own for LAK and HLE17, and makes some of its PAW files afresh."}, "structure": {"cell": {"a": 6.522}, "sites": [["In", "4a", 0, 0, 0], ["Sb", "4c", 0.25, 0.25, 0.25]], "relaxed_in": "r²SCAN+rVV10", "starting_structure": "a measured one from the Crystallography Open Database"}, "values": {"band_gap_in_mTASK_in_eV": 0.78, "excess_of_the_least_direct_gap_over_the_band_gap_in_mTASK_in_eV": 0}, "notes_on_the_results": {"notes": ["Band gap in mTASK, by VASP, on the structure that r²SCAN+rVV10 gave: 0.78 eV, direct, at Γ.", "Band gap in r²SCAN+rVV10 itself, by our DFT code in the ground state: 0.11 eV, direct, at Γ."]}, "run_times": {"this_calculation": ["VASP, mTASK ground state and band-edge search (2 atoms, 7×7×7 k-mesh): 71 s on 16 vCPUs (AMD EPYC)."]}}